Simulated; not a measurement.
{"formula": "V3Au", "space_group": "Pm-3n", "property": "core-level shift in X-ray photoemission", "of": {"line": "V 2p", "reference": "vanadium, in space group 229"}, "method": {"name": "r²SCAN without spin–orbit coupling, with a core electron lifted to the Fermi level on one atom in a supercell of 32 atoms, and the valence electrons relaxed (ΔSCF). Our own script subtracts the reference crystal's result", "program": "VASP 6.6.1", "known_error": "Our only tests on magnets were ten lines of Fe, Co, Ni, NiO, Co₃Sn₂S₂, CuBi₂O₄ and VN (to which r²SCAN gives moments), of which divalent Cu's lay 1.5 eV below the measured one, and the others from 0.7 below to 0.4 above, while in ionic oxides without moments most lines were about 1 eV too high."}, "notes": ["A positive shift is a higher binding energy than the reference's. The initial-state part is from the level's depth in the ground state, and the screening part is positive where the hole is screened less well than in the reference. Satellites, vibrations and surfaces are left out.", "The level's depth is from the crystal's own cell, and the screening part from two runs of the supercell with the same settings, with the hole and without. There the hole's atom is a species of its own, and the others may have softer PAW files.", "The reference was calculated at its measured structure.", "The remaining notes are on the crystal's structure and ground state.", "r²SCAN can give a metal moments that are too large, or that the real one lacks, and can choose the wrong order."], "caution": "The crystal's structure or ground state is in some doubt; see the notes after the results.", "values": {"binding_energy_from_the_fermi_level_eV": 511.88, "binding_energy_shift_eV": -0.22, "initial_state_part_eV": 0.28, "screening_part_eV": -0.5, "counted_from": "the Fermi level", "reference_counted_from": "the Fermi level"}, "structure": {"cell": {"a": 4.884}, "sites": [["V", "6c", 0.25, 0, 0.5], ["Au", "2a", 0, 0, 0]], "relaxed_in": "r²SCAN", "starting_structure": "a calculated one from the Materials Project"}, "ground_state": {"method": "r²SCAN", "program": "our DFT code", "energy_above_hull_meV_per_atom": 0, "magnetic_order": "antiferromagnetic"}, "notes_on_the_results": {"notes": ["The spins were started in the crystal's antiferromagnetic order. The reference, vanadium, is calculated with no moments allowed, so any shift includes what the moments themselves do. The calculated moment on V, if it is real, would split the line into a multiplet. That is left out, since the level is averaged over both spins, so a spectrum's tallest peak may lie elsewhere. The hole changes its atom's valence moment from 1.1 to 2.7 μB. A real line then has satellites, and this is the energy of its best screened part.", "The remaining notes are on the crystal's structure and ground state.", "In its magnetic order, a distortion strains the crystal by up to 0.6%, which is averaged out in the structure that is given."]}, "run_times": {"this_property": ["VASP, r²SCAN ground state with its core levels, 2 runs: 14 s (1 atom, 25×25×25 k-mesh) and 19 min (8 atoms, 686 k-points, spin-polarised) on 16 vCPUs (AMD EPYC).", "VASP, r²SCAN ΔSCF core-level binding energy from a ground state and a core-hole run, 2 runs (4×4×4 k-mesh): 2.9 min (27 atoms) and 22 min (32 atoms, spin-polarised) on 16 vCPUs (AMD EPYC).", "Together these used 12 vCPU-hours.", "Its runs, timed or not, include those on its reference."]}}